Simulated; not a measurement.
{"formula": "ZrTiC", "space_group": "C2/m", "property": "electric field gradients and quadrupole couplings", "method": {"name": "r²SCAN", "program": "dft", "known_error": "In our tests on 74 crystals, 83 quadrupole couplings of various elements lay typically 10% from the measured ones, and within 25% four times in five, though small ones can be far off."}, "notes": ["The gradients are for atoms at rest. Vzz is the tensor's principal value of largest size. A coupling is the size of eQVzz/h, for the isotope's tabulated quadrupole moment Q (Stone, IAEA, INDC(NDS)-0833, 2021)."], "caution": "Some of these results are doubtful; see the notes after them.", "structure": {"cell": {"a": 10.421, "b": 3.22, "c": 5.555, "beta": 101.15}, "sites": [["Zr", "4i", 0.1264, 0, 0.3657], ["Ti", "4i", 0.3596, 0, 0.1176], ["C", "4i", 0.2445, 0, 0.7587]], "relaxed_in": "r²SCAN", "starting_structure": "a calculated one from the Alexandria database"}, "values": {"sites": {"Zr": {"Vzz_1e21_V_per_m2": 1.73, "asymmetry": 0.71, "isotope": "91Zr", "quadrupole_coupling_size_MHz": 7.36, "highest_NQR_line_MHz": 2.04}, "Ti": {"Vzz_1e21_V_per_m2": 1.14, "asymmetry": 0.68, "Vzz_axis": "at 62° to its shortest bond (to C)", "isotope": "49Ti", "quadrupole_coupling_size_MHz": 6.81, "highest_NQR_line_MHz": 1.39}, "C": {"Vzz_1e21_V_per_m2": 0.6, "asymmetry": 0.0}}}, "ground_state": {"method": "r²SCAN", "program": "dft", "energy_above_hull_meV_per_atom": 49, "magnetic_order": "none"}, "notes_on_the_results": {"notes": ["At Zr and C, a coarser mesh of k-points may change the gradient by up to a quarter, or by 0.04 × 10²¹ V/m² where it is small."]}, "run_times": {"this_property": ["r²SCAN single point with electric field gradients, 2 runs (6 atoms): 16 s (2,000 k-points) and 20 s (5,120 k-points) on 16 vCPUs."]}}